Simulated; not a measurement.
{"formula": "HgCdTe2", "space_group": "Pmn2_1", "property": "dielectric response", "method": {"name": "r²SCAN perturbation theory for the field, and r²SCAN+rVV10 finite displacements for the vibrations, at 0 K", "program": "dft", "known_error": "In our tests against measurements, in r²SCAN, electronic permittivities of main-group and closed-shell compounds were typically 4% too high (65 crystals), and static ones under 20 were 4% off (85, mostly measured at room temperature)."}, "notes": ["In our tests on crystals that have gaps under 1.5 eV and no Pb or Bi, the electronic permittivity was up to 40% off.", "The indices and the reflectance, at normal incidence, hold well below the gap and above the vibrations, and the polarisability is by Clausius and Mossotti's relation. A single permittivity is a mean over directions, and the single index and the reflectance follow from the mean electronic permittivity. The principal indices are listed lowest first, and the birefringence is their spread.", "Tensors have x along a and y in the plane of a and b, and a Born tensor is that of the atom at its site's listed position, with a row for each direction of the field. An element's sites are numbered in the structure's order.", "The listed frequencies are harmonic, at Γ and transverse, with each degenerate set given once. Stability away from Γ wasn't calculated.", "The static permittivity is for a cell that keeps its shape, so it leaves out any part from a piezoelectric strain.", "The remaining notes are on the crystal's structure and ground state.", "The ground state's two gaps alone don't show whether spin–orbit coupling has inverted the bands.", "With spin–orbit coupling a gap in r²SCAN+rVV10 is usually too narrow, unless the bands are inverted, so it needn't be nearer the real one than the gap without."], "caution": "Some of these results are doubtful; see the notes after them.", "structure": {"cell": {"a": 4.604, "b": 7.965, "c": 7.568}, "sites": [["Hg", "2a", 0, 0.0829, 0], ["Cd", "2a", 0, 0.4177, 0.4997], ["Te", "2a", 0, 0.0841, 0.3739], ["Te", "2a", 0, 0.4173, 0.8729]], "relaxed_in": "r²SCAN+rVV10", "starting_structure": "a calculated one from the Alexandria database"}, "values": {"static_permittivity": 14.9, "electronic_permittivity": 10.1, "ionic_permittivity": 4.79, "refractive_index": 3.18, "principal_refractive_indices": [3.156, 3.157, 3.217], "birefringence": 0.061, "reflectance_below_the_gap": 0.272, "electronic_polarisability_Å3_per_formula_unit": 24.9, "static_permittivity_tensor": [[15.0, 0, 0], [0, 14.3, 0], [0, 0, 15.3]], "electronic_permittivity_tensor": [[10.3, 0, 0], [0, 9.96, 0], [0, 0, 9.97]], "born_charges_e": [{"site": "Hg", "mean": 2.76, "tensor": [[2.79, 0, 0], [0, 2.6, -0.1], [0, 0.2, 2.89]]}, {"site": "Cd", "mean": 2.22, "tensor": [[2.11, 0, 0], [0, 2.26, -0.14], [0, 0.18, 2.28]]}, {"site": "Te1", "mean": -2.58, "tensor": [[-2.69, 0, 0], [0, -2.38, 0.05], [0, 0.01, -2.67]]}, {"site": "Te2", "mean": -2.4, "tensor": [[-2.21, 0, 0], [0, -2.48, 0.08], [0, 0.02, -2.49]]}], "infrared_active_frequencies_cm-1": [19, 20, 31, 35, 84, 88, 103, 116, 117, 123, 124, 131, 142, 142, 145, 147, 153], "permittivity_that_each_adds": [0.01, 0.22, 0.14, 0.29, 0.01, 0.09, 0.24, 1.0, 0.99, 0.21, 0.17, 0.73, 0.06, 0.02, 0.34, 0.25, 0.03], "other_optical_frequencies_cm-1": [13, 27, 124, 146], "highest_polar_longitudinal_frequency_cm-1": 157}, "ground_state": {"method": "r²SCAN+rVV10", "program": "dft", "energy_above_hull_meV_per_atom": 9, "magnetic_order": "none"}, "notes_on_the_results": {"notes": ["The least direct gap is only 0.31 eV in r²SCAN, whose gaps are usually too narrow, so the electronic permittivity and the figures that follow from it may be too large. In our tests r²SCAN's ε∞ was 7% above measurement in GaAs, but 29% in Cu₂O, whose band edge has d states.", "Of the 4.79 that the ions add to the mean permittivity, 1.00 comes from the vibration at 116 cm⁻¹ (kinetic energy 66% Te and 33% Hg), 0.99 from that at 117 cm⁻¹ (67% Te and 27% Hg) and 0.73 from that at 131 cm⁻¹ (54% Te and 41% Cd). The lowest vibration that adds 0.1 or more is at 20 cm⁻¹ (39% Te, 32% Hg and 29% Cd), and adds 0.22. The polar vibrations' mean frequency, weighted by what each adds and taken over inverse squares, is 62 cm⁻¹.", "The lowest optical vibration's kinetic energy is 76% Hg and 24% Te, and the highest one's 67% Te and 32% Cd.", "The lowest frequency is too near zero to tell whether the crystal would distort, since for such a vibration a real one under 20 cm⁻¹ can't be told from an imaginary one.", "Spin–orbit coupling more than halves the gap in r²SCAN+rVV10, so these values, which leave it out, may be far off.", "The remaining notes are on the crystal's structure and ground state.", "In r²SCAN+rVV10, a gap as narrow as this crystal's is often half the real one, or less."]}, "run_times": {"this_property": ["r²SCAN+rVV10 finite-difference Γ-point phonons with their ground state (8 atoms, 144 k-points): 94 s on 16 vCPUs (AMD EPYC).", "r²SCAN DFPT permittivity and Born charges with their ground state (8 atoms, 144 k-points, further k-points of its own for the field's response): 83 s on 16 vCPUs (AMD EPYC).", "Together these used 47 vCPU-minutes."]}}